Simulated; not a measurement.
{"formula": "Sr2ScPaO6", "space_group": "P2_1/c", "property": "relaxed structure and formation energy", "method": {"name": "r²SCAN", "program": "dft", "known_error": "On compounds of Pa to Cm in our tests, with or without rVV10, it missed over 50 measured formation enthalpies by 0.07 to 0.08 eV per atom and 147 volumes by 2.2% on average. Its competing phases and elements may have used any of our builds. Put on one zero, their energies agreed within 0.13 meV per atom in nine of ten, but about one magnetic run in fifty ended in another state."}, "notes": ["A learned potential took the relaxation's first steps, and DFT finished it. No distortion of lower symmetry was looked for, except any that an order of spins or orbitals brings, so the crystal may be unstable against one.", "The values with spin–orbit coupling rest on a further run, with no atom moved. All the others leave it out. With Pa to Cm we haven't tested the coupling's effect on the formation energy against measurement, and it can differ much between functionals and between programs.", "The hull is built from a list of measured and predicted phases of these elements, in the same method. Most of those were relaxed by a learned potential and then loosely by DFT, which in a few left the potential's cell as it was.", "In our tests the cohesive energies of 22 transition metals missed by 0.4 eV per atom on average, and a compound carries its elements' errors in proportion.", "In our tests the cohesive energies of Th to Cm missed by up to 1 eV per atom.", "A label such as O1 counts that element's sites, in the structure's order.", "Our list of phases has no other structure of this formula, so none was compared.", "Few compounds of Pa have been made, so a missing competing phase is likelier than usual.", "Protactinium has no stable isotope, so this crystal is radioactive.", "Where empty 5f levels set the gap, that in r²SCAN can be far narrower than a hybrid functional's, and we haven't tested it against measurement.", "With spin–orbit coupling a gap in r²SCAN is usually too narrow, so it needn't be nearer the real one than the gap without."], "values": {"formation_energy_eV_per_atom": -3.647, "energy_above_hull_meV_per_atom": 0, "cohesive_energy_eV_per_atom": 6.75, "band_gap_eV": 3.82, "gap_is_direct": false, "least_direct_gap_eV": 3.87, "density_g_per_cm3": 6.24, "volume_Å3_per_atom": 14.56, "magnetic_order": "none", "formation_energy_with_spin_orbit_eV_per_atom": -3.659, "band_gap_with_spin_orbit_eV": 3.57, "least_direct_gap_with_spin_orbit_eV": 3.63, "dimensions_of_bonding": 3, "is_polar": false, "nearest_neighbours_Å": {"Sc–O": 2.12, "Pa–O": 2.17, "Sr–O": 2.51}, "neighbours": {"Sr": "8 O at 2.51 to 2.98 Å [2 more O at 3.41 Å]", "Sc": "6 O (2 at 2.12 and 4 at 2.13 Å) [ScO₆ octahedron]", "Pa": "6 O (2 at 2.17 and 4 at 2.18 Å) [PaO₆ octahedron]", "O1": "1 Sc at 2.13 Å, 1 Pa at 2.17 Å and 3 Sr (1 at 2.54, 1 at 2.81 and 1 at 2.95 Å)", "O2": "1 Sc at 2.12 Å, 1 Pa at 2.18 Å and 3 Sr (1 at 2.54, 1 at 2.79 and 1 at 2.98 Å)", "O3": "1 Sc at 2.13 Å, 1 Pa at 2.18 Å and 2 Sr at 2.51 and 2.65 Å"}, "shortest_distances_of_other_pairs_Å": {"Sr–Sc": 3.44, "Sr–Pa": 3.45}, "lowest_mixture_of_other_formulas": [{"formula": "Sr4Pa2O9", "space_group": "P2_1/c", "share_of_atoms": 0.5, "formation_energy_eV_per_atom": -3.536, "structure_is_by_analogy": true}, {"formula": "SrSc2O4", "space_group": "Pnma", "share_of_atoms": 0.35, "formation_energy_eV_per_atom": -3.647, "structure_is_from": "the Materials Project"}, {"formula": "SrPa2O6", "space_group": "C2/m", "share_of_atoms": 0.15, "formation_energy_eV_per_atom": -3.865, "structure_is_from": "our own calculations"}], "energy_above_that_mixture_meV_per_atom": -23}, "structure": {"cell": {"a": 5.87, "b": 5.95, "c": 10.172, "beta": 124.99}, "sites": [["Sr", "4e", 0.2394, 0.0385, 0.7493], ["Sc", "2a", 0, 0, 0], ["Pa", "2d", 0.5, 0, 0.5], ["O", "4e", 0.1599, 0.2119, 0.4543], ["O", "4e", 0.2402, 0.7073, 0.4532], ["O", "4e", 0.3337, 0.0269, 0.2467]], "relaxed_in": "r²SCAN", "before_relaxation": {"source": "a calculated one from the Alexandria database", "space_group": "P2_1/c", "cell": {"a": 5.91, "b": 5.996, "c": 10.249, "beta": 124.97}, "sites": [["Sr", "4e", 0.2395, 0.0381, 0.7493], ["Sc", "2a", 0, 0, 0], ["Pa", "2d", 0.5, 0, 0.5], ["O", "4e", 0.161, 0.2116, 0.4546], ["O", "4e", 0.2405, 0.708, 0.4531], ["O", "4e", 0.334, 0.0273, 0.2473]]}}, "notes_on_the_results": {"notes": ["Through its 8 O, Sr shares faces with 1 Sc and 1 Pa, edges with 4 Sr, 2 Sc and 2 Pa, and corners with 6 Sr, 1 Sc and 1 Pa. Through its 6 O, Sc shares faces with 2 Sr, edges with 4 Sr, and corners with 2 Sr and 6 Pa. Through its 6 O, Pa shares faces with 2 Sr, edges with 4 Sr, and corners with 2 Sr and 6 Sc.", "The formation energy is relative to fcc Sr (ferromagnetic in r²SCAN, unlike the real metal; the moments lower that metal by about 8 meV per Sr atom), hcp Sc (ferromagnetic in r²SCAN, unlike the real metal; the moments lower that metal by about 40 meV per Sc atom), tetragonal Pa and O₂ molecules.", "The relaxed crystal is itself among the listed phases, one from Alexandria.", "No moments survive from a start with parallel spins.", "The band gap is indirect, from Γ to the zone-boundary point k = (0.5, 0, 0). The least direct gap lies at Γ. Here k is in the reciprocal axes of the conventional cell."]}, "run_times": {"relaxation_and_ground_state": ["The learned potential PET-MAD, first guess at the structure, which DFT may not use (20 atoms): 12 s on 4 vCPUs (Intel Xeon).", "r²SCAN single point, 2 runs (20 atoms): 10 s (24 k-points) and 43 s (36 k-points, spin-polarised) on 4 vCPUs (Intel Xeon).", "r²SCAN single point (20 atoms, 140 k-points): 23 s on 16 vCPUs (Intel Xeon).", "r²SCAN relaxation (20 atoms, 36 k-points, 4 steps): 10 s on 16 vCPUs (Intel Xeon).", "r²SCAN single point with band energies, 2 runs (20 atoms, 36 k-points): 20 s (bands at 64 k-points) and 26 s (bands at 97 k-points) on 16 vCPUs (Intel Xeon).", "r²SCAN+SOC single point with band energies, 2 runs (20 atoms, 24 k-points): 12 s (with a search for the band edges over many further k-points) and 34 s (bands at 13 k-points) on 16 vCPUs (Intel Xeon).", "Together these used 38 vCPU-minutes."]}}